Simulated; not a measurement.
{"formula": "PtCu14Zn", "space_group": "Amm2", "property": "Bader charges", "method": {"name": "r²SCAN, with Bader's analysis of the density", "program": "our DFT code", "known_error": "In our tests on over 100 crystals, our DFT code's and VASP's mean charges of an element differed by 0.01 e in the median, and by about 0.3 e at most, in perchlorates, where our DFT code's match a calculation with all the electrons."}, "notes": ["Sites are numbered by element in the order of the structure's list, and are given only where an element's atoms differ by 0.05 e or more.", "A Bader charge is not an oxidation state: in a salt it's usually smaller, and in an alloy it also counts how the atoms share the space.", "Our own script averages the atoms' charges, and gives any maximum of the density on a bond between two like atoms of a non-metal or metalloid to those atoms.", "Electrons between the atoms, as in an electride, count as an atom's unless the density has a maximum there.", "The values leave out spin–orbit coupling."], "structure": {"cell": {"a": 8.392, "b": 5.087, "c": 8.89}, "sites": [["Pt", "2a", 0, 0, 0], ["Cu", "2b", 0.5, 0, 0.1708], ["Cu", "2b", 0.5, 0, 0.6692], ["Cu", "4c", 0.252, 0, 0.3341], ["Cu", "4c", 0.2558, 0, 0.833], ["Cu", "4d", 0, 0.2497, 0.2501], ["Cu", "4e", 0.5, 0.2485, 0.4191], ["Cu", "8f", 0.2568, 0.2488, 0.5858], ["Zn", "2a", 0, 0, 0.5005]], "relaxed_in": "r²SCAN", "starting_structure": "a calculated one from the Alexandria database"}, "values": {"mean_charges_e": {"Pt": -0.81, "Cu": 0.03, "Zn": 0.37}, "charges_of_unlike_sites_e": {"Cu1": 0.0, "Cu2": -0.01, "Cu3": 0.01, "Cu4": 0.05, "Cu5": 0.07, "Cu6": 0.0, "Cu7": 0.04}, "mean_basin_volumes_Å3": {"Pt": 17.6, "Cu": 11.5, "Zn": 11.0}}, "ground_state": {"method": "r²SCAN", "program": "our DFT code", "energy_above_hull_meV_per_atom": 22, "magnetic_order": "none"}, "run_times": {"this_property": ["Our DFT code, r²SCAN single point with Bader charges (16 atoms, 1,200 k-points): 68 s on 16 vCPUs (AMD EPYC)."]}}